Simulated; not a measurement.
{"formula": "SrZn11Al", "space_group": "C2/m", "property": "electric field gradients and quadrupole couplings", "method": {"name": "r²SCAN", "program": "dft", "known_error": "In our tests on 74 crystals, 83 quadrupole couplings of various elements lay typically 10% from the measured ones, and within 25% four times in five, though small ones can be far off."}, "notes": ["The gradients are for atoms at rest. Vzz is the tensor's principal value of largest size. A coupling is the size of eQVzz/h, for the isotope's tabulated quadrupole moment Q (Stone, IAEA, INDC(NDS)-0833, 2021). A site's number counts its element's sites in the structure's order.", "At Sr, Zn1, Zn2, Zn3 and Zn4, a coarser mesh of k-points may change the gradient by up to a quarter, or by 0.04 × 10²¹ V/m² where it is small."], "caution": "Some of these results are doubtful; see the notes after them.", "structure": {"cell": {"a": 5.213, "b": 12.621, "c": 6.848, "beta": 112.46}, "sites": [["Sr", "2a", 0, 0, 0], ["Zn", "2c", 0, 0, 0.5], ["Zn", "4e", 0.25, 0.25, 0], ["Zn", "8j", 0.1155, 0.3846, 0.2265], ["Zn", "8j", 0.1774, 0.1787, 0.3565], ["Al", "2d", 0, 0.5, 0.5]], "relaxed_in": "r²SCAN", "starting_structure": "a calculated one from the Alexandria database"}, "values": {"sites": {"Sr": {"Vzz_1e21_V_per_m2": 1.35, "asymmetry": 0.24, "isotope": "87Sr", "quadrupole_coupling_size_MHz": 9.95, "highest_NQR_line_MHz": 1.65}, "Zn1": {"Vzz_1e21_V_per_m2": 1.02, "asymmetry": 0.74, "isotope": "67Zn", "quadrupole_coupling_size_MHz": 3.01, "highest_NQR_line_MHz": 0.832}, "Zn2": {"Vzz_1e21_V_per_m2": 1.04, "asymmetry": 0.74, "isotope": "67Zn", "quadrupole_coupling_size_MHz": 3.08, "highest_NQR_line_MHz": 0.85}, "Zn3": {"Vzz_1e21_V_per_m2": 1.68, "asymmetry": 0.23, "isotope": "67Zn", "quadrupole_coupling_size_MHz": 4.95, "highest_NQR_line_MHz": 1.47}, "Zn4": {"Vzz_1e21_V_per_m2": -3.25, "asymmetry": 0.75, "isotope": "67Zn", "quadrupole_coupling_size_MHz": 9.58, "highest_NQR_line_MHz": 2.64}, "Al": {"Vzz_1e21_V_per_m2": 0.54, "asymmetry": 0.96, "Vzz_axis": "along b", "isotope": "27Al", "quadrupole_coupling_size_MHz": 1.93, "highest_NQR_line_MHz": 0.513}}}, "ground_state": {"method": "r²SCAN", "program": "dft", "energy_above_hull_meV_per_atom": 76, "magnetic_order": "none"}, "notes_on_the_results": {"notes": ["By Löwdin's projections, Al's p orbital along the axis of Vzz holds 1.16 electrons, and the two across it 1.14 each on average. These counts move charge from anions to cations, so they compare only between sites with like neighbours, and to about 0.03 electron. In our tests an imbalance of under 0.2 electron followed the gradient poorly.", "Where the asymmetry is near 1, Vzz's sign and axis say little."]}, "run_times": {"this_property": ["r²SCAN single point with electric field gradients, 2 runs (13 atoms): 15 s (450 k-points) and 28 s (900 k-points) on 16 vCPUs (AMD EPYC).", "r²SCAN single point (13 atoms, 450 k-points): 24 s on 16 vCPUs (AMD EPYC).", "Together these used 18 vCPU-minutes."]}}